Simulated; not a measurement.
{"formula": "TiMnSb", "space_group": "Pnma", "property": "magnetocrystalline anisotropy and orbital moments", "method": {"name": "r²SCAN with spin–orbit coupling, in the projected form, by second variation, summed by tetrahedra, without the spins' canting", "program": "dft", "known_error": "On 20 ferromagnetic metals in our tests, given their measured structures and orders, it had the measured easy direction for 16 and the anisotropy constant within a factor of two for 10, but another order can reverse its sign. r²SCAN has no unique form for spins that can tilt. On 60 random magnets with small cells, in the DFT code but with smearing, older PAW data and coarser k-meshes, the spin–orbit part in its multicollinear form, which we trust less, differed from the projected form's by a median of 21%, and had the other sign for 6."}, "notes": ["These values belong to the calculated collinear order, which may well not be the real one, and another order would have others.", "The anisotropy field is 2K/M, the magnetic hardness is √(K/μ₀M²), and the bound on the energy product is for a coercivity as large as that field.", "The anisotropy is for 0 K, and includes the dipolar energy. We haven't tested the orbital moments against measurements.", "The remaining notes are on the crystal's structure and ground state.", "r²SCAN can give a metal moments that are too large, or that the real one lacks, and can choose the wrong order.", "r²SCAN's large moments on Mn made several metals' volumes over 5% too large in our tests."], "caution": "Some of these results are doubtful; see the notes after them.", "structure": {"cell": {"a": 6.859, "b": 3.99, "c": 8.043}, "sites": [["Ti", "4c", 0.0577, 0.25, 0.2185], ["Mn", "4c", 0.1217, 0.25, 0.5701], ["Sb", "4c", 0.2192, 0.25, 0.8908]], "relaxed_in": "r²SCAN", "starting_structure": "a guess, made by putting other elements into a known structure and scaling its cell"}, "values": {"anisotropy_constant_MJ_per_m3": 0.026, "anisotropy_energy_meV_per_magnetic_atom": 0.0091, "easy_axis": "a", "hard_axis": "c", "direction_is_clear_of_the_k_point_error": true, "anisotropy_field_T": 0.16, "magnetic_hardness_parameter": 0.43, "bound_on_the_energy_product_kJ_per_m3": 34, "spin_magnetisation_T": 0.43, "orbital_moments_μB": {"spins along a": {"Ti": -0.025, "Mn": 0.033}, "spins along b": {"Ti": -0.017, "Mn": 0.03}}}, "ground_state": {"method": "r²SCAN", "program": "dft", "energy_above_hull_meV_per_atom": 17, "magnetic_order": "ferrimagnetic"}, "notes_on_the_results": {"notes": ["Spin–orbit coupling is added to the collinear state by second variation. In r²SCAN the spin moments within atomic spheres are Ti −1.20, Mn 3.47 μB. The magnetic atoms are taken to be those of Mn.", "The easiest direction is a. Spins along b cost 0.0091 meV per magnetic atom more, and along c, the hardest, 0.2638. The barrier between the first two is K = 0.026 MJ/m³, to within about 0.008 from the k-points and how they are summed.", "In meV per magnetic atom, the energy along b less that along a is made of +0.0238 from spin–orbit coupling in second variation with smearing, −0.0039 from removing the smearing and −0.0107 from the dipolar fields between the atoms (without a sample's shape). Half the change in each element's spin–orbit energy is Ti +0.0349, Mn +0.0478, Sb −0.0615. That splits what two elements cause together equally between them, and would add up to the first part if second order were exact.", "Orbital moments are means over a site's atoms, projected on orthogonalised (Löwdin) atomic orbitals, in second variation, and positive where parallel to the atom's spin.", "The elements' parts nearly cancel, so second variation may be far off a self-consistent result.", "The dipolar part is summed over the spin density of the run without spin–orbit coupling. It leaves out each atom's field on itself, taking an atom to be all the points that lie nearest to it. With touching spheres as the atoms, it would be −0.0065 meV per magnetic atom, in place of −0.0107.", "In its projected form, r²SCAN sees the spin density only along the direction that is being tested, so a tilt of the spins away from that direction has no exchange field. Symmetry lets the spins cant when they lie along some of these directions. The projected form leaves out the energy of that canting, which can exceed the whole anisotropy, and reverse its sign.", "The finest k-mesh has 2,000 points. The directions' energies are summed on it by tetrahedra, which have no smearing but converge more slowly with the k-mesh. The density, the spin and orbital moments and the elements' shares have a Gaussian smearing of 0.1 eV. The PAW data and the cutoff, of 528 eV, are the defaults of the DFT code.", "The remaining notes are on the crystal's structure and ground state.", "The crystal lies 17 meV per atom above another structure of this formula, one from Alexandria in space group P4/nmm."]}, "run_times": {"this_property": ["r²SCAN single point (12 atoms, 250 k-points, spin-polarised): 25 s on 8 vCPUs (Intel Xeon).", "NumPy and SciPy, dipolar sum over the spin density: 5 s on 8 vCPUs (Intel Xeon).", "r²SCAN single point with force-theorem magnetic anisotropy, continued from the converged state (12 atoms, 250 k-points, 2,000-point k-mesh for the non-self-consistent bands, spin-polarised): 3.3 min on 8 vCPUs (Intel Xeon).", "Together these used 31 vCPU-minutes."]}}